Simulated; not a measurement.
{"molecule": "MoO2(OH)", "what": "The cross section and rate for the ionisation of hydroxodioxomolybdenum by electrons, with its polarisability, in the gas", "formula": "HMoO3", "ligands": {"OH": "hydroxo"}, "about": "Each species is calculated as one molecule in vacuum, in its lowest form found. Molecules are chosen to fill series, and some have never been made.", "series": ["The ions of MO2(OH), in the gas", "The ions of MoO2X, in the gas", "The ions of MoOₙ(OH), in the gas", "The ions of MoO2(OH)ₙ, in the gas"], "method": {"structure": "The lowest form found of the neutral, a doublet, from starts that the learned potential OrbMol-v2 proposed. It was relaxed in ωB97X-D3(BJ), in PySCF.", "cross_section": "The binary-encounter-Bethe (BEB) model of Kim and Rudd (Phys. Rev. A 50, 3954), a formula with no fitted constant, on the binding and kinetic energies of Hartree–Fock orbitals from PySCF 2.15.1. Those are in def2-TZVP. The level with the largest share (83%) of the orbital that ωB97X-D3(BJ)'s ion lacks is moved to ωB97M-V's vertical ionisation energy, as is any that lies above that, and the others keep Hartree–Fock's energies, which are often too deep. The rates depend strongly on those levels, so they're rougher than the peak. It's the total over all the ions that a collision gives, but leaves out excitation followed by autoionisation. Orbitals of like energies are listed together. Atoms beyond Ne have that basis uncontracted, and SBKJC core potentials, after Huo and Kim (Chem. Phys. Lett. 319, 576). Ionisation from those cores is left out.", "on_G₀W₀'s_levels": "The same sum, on ωB97X-D3(BJ)'s orbitals in that basis, with their binding energies from PySCF's G₀W₀ (density-fitted, by analytic continuation), and with no level moved. Each estimates a band of the photoelectron spectrum, without spin–orbit coupling, though beyond about 20 eV a real band often breaks up into satellites. Levels that DFT puts deeper than 40 eV only keep DFT's energies, and are marked so. A level's make-up is Löwdin's, in the free atoms' orbitals. Each spin has levels of its own, which only roughly stand for the ion's multiplets.", "dipole_and_polarisability": "ωB97M-V without its VV10 term, in PySCF, with all electrons in x2c-TZVPPall and diffuse functions. The polarisability is the electronic part alone, from the dipole in small static fields."}, "checks_against_measurements": ["On 1 measured peak cross section of a transition metal's compound, BEB on Hartree–Fock's levels is off by 0.30 Å² (2.0%), but that is too few to judge. BEB on G₀W₀'s levels is off by 9.7%.", "The rates, and the cross sections away from the peak, aren't checked.", "On 23 measured first photoelectron bands of transition metals' compounds (mostly closed shells), G₀W₀ is off by a mean of 0.25 eV (2.6%) and at most 0.7 eV, which passes the limit of 5% that was set beforehand. Their deeper levels aren't checked.", "On 16 measured polarisabilities (of hydrides, halides, three metallocenes and OsO4), ωB97M-V is off by a mean of 0.31 Å³ (3.6%), which passes the limit of 6% that was set beforehand, as do its trends. It had no case like this one, so this counts as unchecked."], "vertical_ionisation_energy_eV": {"ωB97M-V": 9.35, "PBE0-D3(BJ)": 9.33, "r²SCAN-D4": 9.15, "B2GP-PLYP-D3(BJ)": 8.91, "CCSD(T)": 9.13}, "Hartree–Fock_orbitals_[binding_eV,kinetic_eV,electrons]": [[10.8, 48.0, 1, "moved to the ionisation energy"], [12.0, 50.5, 1], [12.7, 59.9, 1], [13.8, 60.3, 1], [14.2, 65.1, 2], [14.3, 52.7, 1], [14.9, 61.5, 2], [15.2, 61.6, 1], [15.5, 54.3, 1], [15.9, 60.1, 1], [16.6, 60.2, 3], [17.0, 58.4, 2], [19.9, 53.6, 2], [33.0, 81.3, 2], [34.9, 84.7, 2], [36.4, 74.8, 2], [51.5, 51.8, 1], [53.7, 49.6, 2], [55.8, 49.8, 3], [84.3, 33.1, 1], [86.6, 32.8, 1], [560.4, 794.5, 6]], "BEB_cross_section_Å²": {"10 eV": 0.0379, "12 eV": 0.161, "15 eV": 0.554, "20 eV": 2.02, "30 eV": 4.54, "50 eV": 6.94, "70 eV": 7.82, "100 eV": 8.09, "200 eV": 7.04, "500 eV": 4.46, "1000 eV": 2.78}, "its_peak": {"eV": 97, "Å²": 8.09}, "BEB_rate_coefficient_for_Maxwellian_electrons_m³_per_s": {"kT = 2 eV": {"value": 1.1e-16, "with_the_methods'_highest_and_lowest_ionisation_energies": [1.1e-16, 1.3e-16]}, "kT = 3 eV": {"value": 9.7e-16, "with_the_methods'_highest_and_lowest_ionisation_energies": [9.7e-16, 1.1e-15]}, "kT = 5 eV": {"value": 7.3e-15, "with_the_methods'_highest_and_lowest_ionisation_energies": [7.3e-15, 7.7e-15]}, "kT = 10 eV": {"value": 4.4e-14, "with_the_methods'_highest_and_lowest_ionisation_energies": [4.4e-14, 4.6e-14]}}, "on_G₀W₀'s_levels": {"G₀W₀_levels_[binding_eV,kinetic_eV,electrons,make-up]": [[9.3, 46.1, 1, "50% Mo 4d, 27% O 2p"], [11.5, 66.1, 2, "98% O 2p"], [12.2, 65.0, 2, "93% O 2p"], [12.4, 59.7, 2, "92% O 2p"], [13.0, 63.6, 1, "83% O 2p"], [13.3, 62.4, 1, "75% O 2p"], [13.9, 56.4, 4, "68% O 2p, 30% Mo 4d"], [14.4, 59.8, 2, "66% O 2p, 26% Mo 4d"], [14.9, 57.8, 2, "64% O 2p, 30% Mo 4d"], [18.2, 55.4, 2, "68% O 2p"], [28.3, 84.3, 4, "82% O 2s"], [31.5, 75.4, 2, "75% O 2s"], [47.7, 50.4, 2, "96% Mo 4p", "DFT's"], [48.6, 49.8, 4, "94% Mo 4p", "DFT's"], [75.3, 33.1, 2, "96% Mo 4s", "DFT's"], [523.8, 793.9, 6, "100% O 1s", "DFT's"]], "BEB_cross_section_Å²": {"10 eV": 0.0432, "12 eV": 0.197, "15 eV": 1.05, "20 eV": 3.07, "30 eV": 5.92, "50 eV": 8.58, "70 eV": 9.5, "100 eV": 9.68, "200 eV": 8.27, "500 eV": 5.16, "1000 eV": 3.21}, "its_peak": {"eV": 91, "Å²": 9.71}, "BEB_rate_coefficient_for_Maxwellian_electrons_m³_per_s": {"kT = 2 eV": 1.7e-16, "kT = 3 eV": 1.5e-15, "kT = 5 eV": 1.1e-14, "kT = 10 eV": 6e-14}, "agreement": "Its first level, at 9.29 eV, is 1% below ωB97M-V's vertical ionisation energy. Its peak is 20% above that on Hartree–Fock's levels, and its rate at kT = 3 eV is 54% above theirs."}, "in_ωB97M-V": {"dipole_moment_D": 3.35, "mean_polarisability_Å³": 7.2}, "atoms_in_ωB97X-D3(BJ)_Å": "Mo 0.000 0.000 0.000; O -1.060 1.225 -0.433; O 0.270 -0.067 1.654; O 1.379 -0.417 -1.202; H 2.296 -0.666 -1.069", "run_times": ["ωB97X-D3(BJ) relaxations of a neutral species, with its vibrations, and its single points in four functionals and with spin–orbit coupling, and its ions at that structure, its Hartree–Fock orbitals and its dipole in small fields, in PySCF (5 atoms): 334 s on 4 vCPUs (AMD EPYC).", "ωB97X-D3(BJ) single points of a neutral and its cation, with the neutral's Hartree–Fock orbitals and G0W0 levels, in PySCF (5 atoms): 27 s on 4 vCPUs (Intel Xeon)."]}